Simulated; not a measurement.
{"formula": "Sc3O", "space_group": "P6_322", "property": "magnetic ground state among collinear orders", "method": {"name": "r²SCAN", "program": "dft", "known_error": "On metals with no moment on V to Ni or in an f shell in our tests, it told rightly whether a magnet has a net moment or is an antiferromagnet in 4 of 7, gave moments to 7 of 18 that have no magnetic order, and made weak magnets' moments several times too large. Its competing phases and elements may have used one too. Put on one zero, their energies agreed within 0.13 meV per atom in nine of ten, but about one magnetic run in fifty ended in another state."}, "notes": ["The moments are spins alone, and a site's is that within a sphere whose radius is about 0.4 of its atom's shortest bond.", "r²SCAN can give a metal moments that are too large, or that the real one lacks, and can choose the wrong order."], "caution": "Some of these results are doubtful; see the notes after them.", "structure": {"cell": {"a": 5.584, "c": 5.264}, "sites": [["Sc", "6g", 0.3489, 0, 0], ["O", "2c", "1/3", "2/3", 0.25]], "relaxed_in": "r²SCAN", "starting_structure": "a calculated one, made by putting other elements into a structure from the Materials Project or the Crystallography Open Database and relaxing it with the learned potential PET-OMat"}, "values": {"magnetic_order": "antiferromagnetic", "kind_of_order_is_decided_in_this_method": true, "net_moment_μB_per_formula_unit": 0.0, "site_moments_μB": {"Sc": [0.21, -0.21], "O": [0.03, -0.03, 0.0]}, "list_of_orders": [{"order": "the ground state's order (spins opposed in half of the Sc–Sc pairs at 3.13 Å, none at 3.15 Å and half of the bridged Sc–Sc pairs at 4.49 Å)", "energy_meV_per_magnetic_atom": -4.3}, {"order": "parallel spins", "energy_meV_per_magnetic_atom": 0}, {"order": "parallel spins (0.2 μB on only half of the Sc)", "energy_meV_per_magnetic_atom": 5.8}, {"order": "spins opposed in all of the Sc–Sc pairs at 3.13 Å, none at 3.15 Å and all of the bridged Sc–Sc pairs at 4.49 Å", "energy_meV_per_magnetic_atom": 8.0}]}, "ground_state": {"method": "r²SCAN", "program": "dft", "energy_above_hull_meV_per_atom": 33}, "notes_on_the_results": {"notes": ["By their coarse meshes of k-points, the list's energies can be several meV off.", "Spins are opposed in half of the Sc–Sc pairs at 3.13 Å and in none at 3.15 Å. The spins form (001) layers 2.6 Å apart, two up and two down. The pairs that O bridges at over 140° are Sc–O–Sc at 4.49 Å (176°), half opposed.", "This is the lowest state found from 12 collinear starts. The list's distances and energies, per Sc, are from rougher runs with fewer k-points, on the structure relaxed from parallel spins. With the two compared states relaxed and with the full k-points, this state lies 4.6 meV per Sc below parallel spins. The list leaves out further states, from +10.6 up."]}}